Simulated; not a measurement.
{"formula": "CrFe2PtN", "space_group": "P4/mmm", "property": "relaxed structure and formation energy", "method": {"name": "r²SCAN", "program": "dft", "known_error": "On magnetic metals in our tests, it missed measured formation enthalpies by 0.08 eV per atom and volumes by 2% on average. Its competing phases and elements may have used any of our builds. Put on one zero, their energies agreed within 0.13 meV per atom in nine of ten, but about one magnetic run in fifty ended in another state."}, "notes": ["A learned potential took the relaxation's first steps, and DFT finished it. No distortion of lower symmetry was looked for, except any that an order of spins or orbitals brings, so the crystal may be unstable against one.", "The values with spin–orbit coupling rest on a further run, with no atom moved and the spins started along c. All the others leave it out.", "The hull is built from a list of measured and predicted phases of these elements, in the same method. Most of those were relaxed by a learned potential and then loosely by DFT, which in a few left the potential's cell as it was.", "In our tests the cohesive energies of 22 transition metals missed by 0.4 eV per atom on average, and a compound carries its elements' errors in proportion.", "The states at the Fermi level are averaged over about 0.1 eV.", "Our list of phases has no other structure of this formula, so none was compared.", "r²SCAN can give a metal moments that are too large, or that the real one lacks, and can choose the wrong order."], "values": {"formation_energy_eV_per_atom": -0.316, "energy_above_hull_meV_per_atom": 180, "cohesive_energy_eV_per_atom": 4.97, "band_gap_eV": 0.0, "states_at_fermi_level_per_eV_per_atom": 0.47, "unenhanced_sommerfeld_coefficient_mJ_per_K2_per_mol_of_atoms": 1.12, "density_g_per_cm3": 10.46, "volume_Å3_per_atom": 11.84, "magnetic_order": "ferrimagnetic", "kind_of_order_is_decided_in_this_method": true, "net_moment_μB_per_formula_unit": 3.17, "formation_energy_with_spin_orbit_eV_per_atom": -0.308, "band_gap_with_spin_orbit_eV": 0.0, "states_at_fermi_level_with_spin_orbit_per_eV_per_atom": 0.49, "dimensions_of_bonding": 3, "is_polar": false, "nearest_neighbours_Å": {"Fe–N": 1.94, "Cr–N": 1.97, "Cr–Pt": 2.74}, "neighbours": {"Cr": "2 N at 1.97 Å (180° apart), 4 Pt at 2.74 Å and 8 Fe at 2.76 Å", "Fe": "2 N at 1.94 Å (180° apart), 4 Fe at 2.74 Å, 4 Cr at 2.76 Å and 4 Pt at 2.76 Å", "Pt": "4 Cr at 2.74 Å and 8 Fe at 2.76 Å [cuboctahedron]", "N": "4 Fe at 1.94 Å and 2 Cr at 1.97 Å [NFe₄Cr₂ octahedron]"}, "shortest_distances_of_other_pairs_Å": {"Cr–Cr": 3.88, "Pt–Pt": 3.88}, "lowest_mixture_of_other_formulas": [{"formula": "CrN", "space_group": "Fm-3m", "share_of_atoms": 0.4, "formation_energy_eV_per_atom": -0.862, "structure_is_from": "the Materials Project"}, {"formula": "Fe3Pt", "space_group": "Pm-3n", "share_of_atoms": 0.4, "formation_energy_eV_per_atom": -0.207, "structure_is_from": "Alexandria"}, {"formula": "FePt", "space_group": "P4/mmm", "share_of_atoms": 0.2, "formation_energy_eV_per_atom": -0.341, "structure_is_from": "the Materials Project"}], "energy_above_that_mixture_meV_per_atom": 180}, "structure": {"cell": {"a": 3.88, "c": 3.931}, "sites": [["Cr", "1a", 0, 0, 0], ["Fe", "2e", 0, 0.5, 0.5], ["Pt", "1c", 0.5, 0.5, 0], ["N", "1b", 0, 0, 0.5]], "relaxed_in": "r²SCAN", "before_relaxation": {"source": "a calculated one from the Alexandria database", "space_group": "P4/mmm", "cell": {"a": 3.866, "c": 3.882}, "sites": [["Cr", "1a", 0, 0, 0], ["Fe", "2e", 0, 0.5, 0.5], ["Pt", "1c", 0.5, 0.5, 0], ["N", "1b", 0, 0, 0.5]]}}, "notes_on_the_results": {"notes": ["The formation energy is relative to antiferromagnetic bcc Cr, ferromagnetic bcc Fe, fcc Pt and N₂ molecules.", "The Fe₃Pt in the mixture lies 52 meV per atom below a measured form, which is in space group Pm-3m (COD 1523353)."]}, "run_times": {"relaxation_and_ground_state": ["The learned potential PET-OMat, first guess at the structure, which DFT may not use (5 atoms): 11 s on 4 vCPUs (AMD EPYC).", "r²SCAN single point, 16 runs: from 7 s (5 atoms, 180 k-points, spin-polarised) to 36 s (10 atoms, 350 k-points, spin-polarised, light settings) on 4 vCPUs (AMD EPYC), summing to 4.2 min.", "r²SCAN single point (10 atoms, 7×7×7 k-mesh, spin-polarised, light settings): 12 s on 16 vCPUs (AMD EPYC).", "r²SCAN relaxation, 2 runs (5 atoms, spin-polarised): 15 s (588 k-points, 5 steps) and 25 s (686 k-points, 9 steps) on 4 vCPUs (AMD EPYC).", "r²SCAN relaxation, 3 runs (spin-polarised): from 10 s (5 atoms, 1,458 k-points, 5 steps) to 17 s (10 atoms, 7×7×7 k-mesh, 7 steps) on 16 vCPUs (AMD EPYC), summing to 42 s.", "r²SCAN single point with band energies (5 atoms, 1,458 k-points, bands at 333 k-points, spin-polarised): 13 s on 16 vCPUs (AMD EPYC).", "r²SCAN single point with density of states (5 atoms, 384 k-points, 3,072-point k-mesh for the density of states, spin-polarised): 24 s on 4 vCPUs (AMD EPYC).", "r²SCAN+SOC single point with density of states (5 atoms, 384 k-points, 3,072-point k-mesh for the density of states): 23 s on 16 vCPUs (AMD EPYC).", "Together these used 46 vCPU-minutes."]}}